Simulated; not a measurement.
{"formula": "C18H4Cl4N4S4", "space_group": "P-1", "property": "electric field gradients and quadrupole couplings", "method": {"name": "r²SCAN+rVV10", "program": "dft", "known_error": "In our tests on 74 crystals, 83 quadrupole couplings of various elements lay typically 10% from the measured ones, and within 25% four times in five, though small ones can be far off."}, "notes": ["The gradients are for atoms at rest. Vzz is the tensor's principal value of largest size. A coupling is the size of eQVzz/h, for the isotope's tabulated quadrupole moment Q (Stone, IAEA, INDC(NDS)-0833, 2021). A site's number counts its element's sites in the structure's order.", "Our tests had no ²H, and no ¹⁴N in a molecule. Where water or a CH₃, NH₃ or NH₄ group turns, a measured coupling is an average, and can be far smaller."], "caution": "Some of these results are doubtful; see the notes after them.", "values": {"sites": {"C1": {"Vzz_1e21_V_per_m2": 2.25, "asymmetry": 0.13}, "C2": {"Vzz_1e21_V_per_m2": -2.92, "asymmetry": 0.87}, "C3": {"Vzz_1e21_V_per_m2": -2.15, "asymmetry": 0.85}, "C4": {"Vzz_1e21_V_per_m2": -1.76, "asymmetry": 0.59}, "C5": {"Vzz_1e21_V_per_m2": -2.93, "asymmetry": 0.82}, "C6": {"Vzz_1e21_V_per_m2": -2.16, "asymmetry": 0.83}, "C7": {"Vzz_1e21_V_per_m2": -1.75, "asymmetry": 0.55}, "C8": {"Vzz_1e21_V_per_m2": 2.4, "asymmetry": 0.22}, "C9": {"Vzz_1e21_V_per_m2": 2.41, "asymmetry": 0.22}, "H1": {"Vzz_1e21_V_per_m2": 2.76, "asymmetry": 0.07, "isotope": "2H", "quadrupole_coupling_size_MHz": 0.191, "highest_NQR_line_MHz": 0.147}, "H2": {"Vzz_1e21_V_per_m2": 2.77, "asymmetry": 0.08, "isotope": "2H", "quadrupole_coupling_size_MHz": 0.191, "highest_NQR_line_MHz": 0.147}, "N1": {"Vzz_1e21_V_per_m2": -8.97, "asymmetry": 0.08, "isotope": "14N", "quadrupole_coupling_size_MHz": 4.43, "highest_NQR_line_MHz": 3.42}, "N2": {"Vzz_1e21_V_per_m2": -8.99, "asymmetry": 0.1, "isotope": "14N", "quadrupole_coupling_size_MHz": 4.44, "highest_NQR_line_MHz": 3.44}, "S1": {"Vzz_1e21_V_per_m2": -19.7, "asymmetry": 0.91, "isotope": "33S", "quadrupole_coupling_size_MHz": 33.0, "highest_NQR_line_MHz": 18.7}, "S2": {"Vzz_1e21_V_per_m2": -19.6, "asymmetry": 0.91, "isotope": "33S", "quadrupole_coupling_size_MHz": 32.9, "highest_NQR_line_MHz": 18.6}, "Cl1": {"Vzz_1e21_V_per_m2": 36.1, "asymmetry": 0.19, "Vzz_axis": "towards a neighbouring C", "isotope": "35Cl", "quadrupole_coupling_size_MHz": 71.3, "highest_NQR_line_MHz": 35.8}, "Cl2": {"Vzz_1e21_V_per_m2": 36.2, "asymmetry": 0.16, "Vzz_axis": "towards a neighbouring C", "isotope": "35Cl", "quadrupole_coupling_size_MHz": 71.6, "highest_NQR_line_MHz": 36.0}}}, "structure": {"cell": {"a": 6.064, "b": 7.554, "c": 10.287, "alpha": 87.89, "beta": 78.63, "gamma": 78.41}, "sites": [["C", "2i", 0.0013, 0.0335, 0.0599], ["C", "2i", 0.1089, 0.6054, 0.2886], ["C", "2i", 0.1116, 0.7103, 0.506], ["C", "2i", 0.1145, 0.8101, 0.7106], ["C", "2i", 0.1227, 0.3061, 0.6999], ["C", "2i", 0.1209, 0.198, 0.4833], ["C", "2i", 0.121, 0.0997, 0.2779], ["C", "2i", 0.224, 0.6117, 0.3906], ["C", "2i", 0.2359, 0.208, 0.5878], ["H", "2i", 0.4001, 0.5405, 0.3834], ["H", "2i", 0.4129, 0.1386, 0.5795], ["N", "2i", 0.2279, 0.7167, 0.6061], ["N", "2i", 0.2357, 0.1023, 0.372], ["S", "2i", 0.2412, 0.8317, 0.8455], ["S", "2i", 0.2485, 0.9901, 0.128], ["Cl", "2i", 0.2491, 0.4907, 0.1446], ["Cl", "2i", 0.2677, 0.3238, 0.8252]], "relaxed_in": "r²SCAN+rVV10", "starting_structure": "a measured one from the Crystallography Open Database"}, "ground_state": {"method": "r²SCAN+rVV10", "program": "dft", "energy_above_hull_meV_per_atom": 263, "magnetic_order": "none"}, "notes_on_the_results": {"notes": ["By Löwdin's projections, Cl1's p orbital along the axis of Vzz holds 1.26 electrons, and the two across it 1.93 each on average; Cl2's p orbital along the axis of Vzz holds 1.26 electrons, and the two across it 1.93 each on average. These counts move charge from anions to cations, so they compare only between sites with like neighbours, and to about 0.03 electron. In our tests such counts followed large changes of a gradient, but not always those of about 10%.", "Where the asymmetry is near 1, Vzz's sign and axis say little.", "The remaining notes are on the crystal's structure and ground state.", "In our tests on crystals of molecules, so narrow a gap in r²SCAN+rVV10 was typically 25 to 40% narrower than HSE06's, which may itself be too narrow."]}, "run_times": {"this_property": ["r²SCAN+rVV10 single point with electric field gradients (34 atoms, 90 k-points): 17 s on 16 vCPUs (AMD EPYC).", "r²SCAN+rVV10 single point (34 atoms, 90 k-points): 21 s on 16 vCPUs (AMD EPYC).", "Together these used 10 vCPU-minutes."]}}